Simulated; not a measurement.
{"formula": "Ni2NbGa", "space_group": "P6_3/mmc", "property": "plasma frequency and Fermi velocity", "method": {"name": "r²SCAN", "program": "The DFT code and BoltzTraP2 26.3.1", "known_error": "In our tests on 28 metals, its plasma frequencies missed the measured ones by 13% in the median and were mostly too high, most of all in the magnets Fe and FeSn, at 1.7 and 2.6 times the measured."}, "notes": ["BoltzTraP2 interpolated the bands from 6732 irreducible k-points. The sums over the Fermi surface are at 300 K, without spin–orbit coupling. The plasma frequency is Drude's, unscreened. All electrons are taken to have one mean free path λ, which isn't calculated. Correlations that make electrons heavier are left out.", "These are the figures of the magnetic order that is given, and can change much with that order."], "caution": "The crystal's structure or ground state is in some doubt; see the notes after the results.", "values": {"plasma_frequency_eV": 2.55, "rms_fermi_velocity_1e5_m_per_s": 2.47, "resistivity_times_mean_free_path_1e-16_ohm_m2": 21.8, "lowest_plasma_frequency_eV": 2.02, "highest_plasma_frequency_eV": 2.77, "resistivity_times_mean_free_path_along_best_axis_1e-16_ohm_m2": 19.5, "resistivity_times_mean_free_path_along_worst_axis_1e-16_ohm_m2": 28.4, "spin_polarisation_of_current_percent": 16}, "structure": {"cell": {"a": 4.011, "c": 7.677}, "sites": [["Ni", "4f", "1/3", "2/3", 0.587], ["Nb", "2c", "1/3", "2/3", 0.25], ["Ga", "2a", 0, 0, 0]], "relaxed_in": "r²SCAN", "starting_structure": "a calculated one from the Alexandria database"}, "ground_state": {"method": "r²SCAN", "program": "dft", "energy_above_hull_meV_per_atom": 0, "magnetic_order": "ferromagnetic", "kind_of_order_is_decided_in_this_method": false}, "notes_on_the_results": {"notes": ["The plasma frequency is 2.77 eV in the ab plane and 2.02 along c, with a root mean square of 2.55.", "The resistivity times λ is 19.5 × 10⁻¹⁶ Ω m² in the ab plane and 28.4 along c, with a harmonic mean of 21.8.", "The mean plasma frequency is 1.94 eV for the majority spin and 1.65 eV for the minority spin, which add in squares. In these sums the two spins have 0.40 and 0.14 states per eV and atom, with root-mean-square velocities of 2.19 and 3.12 × 10⁵ m/s. With one relaxation time, the current's spin polarisation is 16%, in favour of the majority spin.", "The remaining notes are on the crystal's structure and ground state.", "The magnetic order is undecided, since the lowest states are too close to rank with confidence. DFT often gives a metal weak moments that the real one lacks, so this one's may not be real."]}, "run_times": {"this_property": ["r²SCAN single point with band energies, 24 runs (8 atoms, 1,008 k-points, spin-polarised): from 7 s (bands at 76 k-points) to 37 s (bands at 624 k-points) on 16 vCPUs, summing to 7.5 min.", "BoltzTraP2, band interpolation and Boltzmann transport, 5 runs (8 atoms, 12 bands): from 3 s (150 irreducible k-points) to 68 s (2,496 irreducible k-points) on 4 vCPUs (AMD EPYC), summing to 95 s.", "BoltzTraP2, band interpolation and Boltzmann transport (8 atoms, 12 bands, 6,732 irreducible k-points): 5.0 min on 32 vCPUs (AMD EPYC).", "Together these used 4.7 vCPU-hours."]}}